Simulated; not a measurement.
{"material": "amorphous SiO₂/largely crystalline HfO₂ with an oxide layer of Eu", "family": "dipole layers between amorphous silica and largely crystalline hafnia", "design": {"dopant": "Eu", "codopant": null, "share": 50}, "added_cations_1e14_per_cm2": {"Eu": 7.26}, "method": "Learned potentials made this structure. NEP89 quenched the two films, and PET-MAD relaxed them, and then, with every mass set to 25 u, melted the middle of the stack at 5000 K, held it at 3200 K for 4.5 ps, cooled it to 1400 K in 9 ps and then to 100 K, and relaxed it. r²SCAN in VASP at 420 eV (PAW, Γ point, dipole correction) then relaxed it for up to 12 steps, towards 0.12 eV/Å. Atoms tagged 0 stayed where the potentials put them, and those tagged 2 moved as one body. A threshold shift is the vacuum step of a blank, which is the same stack with a layer of HfO₂, less this stack's. The learned potential is poor for open 4f shells, so it melted Y in place of Eu, and only the DFT relaxation tells the two apart. There Eu is trivalent, with its 4f electrons held in the core, so their levels are left out of the gap. Our DFT code has no PAW file of Eu, Gd or Yb with 4f in the core, so VASP calculated these cells. The undoped ones are our DFT code's.", "check_against_measurements": "This method missed its check: for six elements, differences between mean shifts were 0.32 V off, where 0.25 was allowed and predicting no change gives 0.44. That supports a large change's direction, and not its size. The other quantities are unchecked. No measured shift was compared for Eu.", "limits": "There is no silicon channel, gate metal or fixed charge, and the layer was put at the interface by hand. The potentials have no explicit long-range electrostatics. PET-MAD's energies favour large dipoles more than r²SCAN's do, so it probably exaggerates differences between layers. The slab's free faces can set its gap. The melt's height is fixed by an assumed volume for each oxide, which the added thickness mostly repeats.", "note": "This is one small glass. Its step scatters from glass to glass by 0.6 to 1.2 V, depending on the layer, so only the mean of many is a prediction. A state's shares are of its weight inside VASP's PAW spheres, and another division would give other shares.", "zero_of_the_shifts": "The blank only adds HfO₂ to HfO₂, which should shift nothing, yet its vacuum step lies 0.26 ± 0.05 V from that of the stack with no layer, for an unknown cause. So the zero of these shifts is unsure by about that much, and those from the blank were mostly more negative than the measured ones.", "threshold_shift_of_all_cells_V": {"mean": -0.406, "standard_error": 0.071, "cells": 128, "mean_from_the_stack_with_no_layer": -0.141}, "r2SCAN": {"vacuum_step_hafnia_less_silica_eV": -1.349, "slab_gap_eV": 4.323, "highest_filled_state_shares": {"Si": 0.0, "O": 0.86, "Hf": 0.02, "Eu": 0.12}, "lowest_empty_state_shares": {"Si": 0.0, "O": 0.14, "Hf": 0.85, "Eu": 0.01}, "threshold_shift_V": -0.504, "largest_force_left_eV_per_angstrom": 0.291, "dopants": {"Eu": {"effective_coordination_number": 5.33, "oxygen_bond_angstrom": 2.299, "share_of_its_oxygens_on_Si": 0.29, "share_of_its_oxygens_on_Hf": 0.71}}, "Si_O_Si_bridges": 44, "oxygens_on_one_Si": 8, "O_O_bonds": 0}, "structure_from_the_learned_potentials": {"cell_angstrom": [10.5, 10.5, 29.0], "elements": "Si Si Si O O O O O Si O O O O O O O O O Si O Si O O O Si O O O O O Si O Si O O Si Si O Si Si Si O O O Si O O O Si O O Si O Si Si O O O O O O O O Si O O O Si Si O Si Si Hf O O Hf Hf O Hf O O O O O O Hf O Hf O Hf Hf O O Hf Hf O O O O Hf O O Hf O O O O Hf Hf Hf O Hf O O O O O Hf O O O O O Hf O Hf Hf O Hf O O O Hf O Hf O O O O O Hf O O O Eu O O Eu Eu Eu Eu Eu O Eu O O O O Eu O O O O O", "tags": "10100011001001011011010010101011010110001111011001101101000110010101100012212221222112122222121212221112112111221111212111212122111122222121112111111111111111111111", "positions_angstrom": [[5.056, 9.52, 10.606], [5.356, 6.507, 5.734], [5.516, 1.559, 9.045], [4.18, 5.397, 5.574], [1.628, 4.806, 5.502], [1.114, 8.47, 7.668], [7.476, 1.476, 11.817], [7.002, 3.725, 10.617], [8.049, 5.33, 5.946], [6.78, 2.412, 8.399], [3.324, 2.111, 13.09], [6.089, 2.103, 5.882], [2.906, 4.525, 7.798], [2.824, 0.142, 14.768], [0.042, 10.028, 5.87], [9.295, 3.54, 11.699], [9.969, 1.62, 16.503], [6.75, 5.894, 5.141], [3.353, 5.515, 9.03], [5.659, 9.355, 12.107], [1.043, 8.726, 6.076], [5.327, 8.146, 9.726], [2.514, 9.02, 5.517], [9.442, 9.755, 8.202], [0.236, 1.985, 9.34], [4.476, 9.098, 7.421], [3.438, 9.874, 10.562], [7.927, 3.803, 6.455], [1.726, 10.478, 12.443], [8.487, 1.21, 6.652], [10.111, 4.458, 10.639], [0.624, 3.528, 9.73], [0.017, 8.71, 8.826], [0.252, 5.68, 11.459], [3.513, 2.834, 5.861], [2.17, 1.055, 13.619], [8.177, 2.6, 10.958], [0.571, 7.324, 5.416], [4.574, 1.642, 6.234], [4.758, 7.742, 8.254], [9.96, 2.166, 14.957], [1.369, 1.151, 10.157], [5.86, 0.169, 9.768], [2.889, 6.42, 16.067], [0.358, 5.767, 5.855], [9.144, 1.881, 9.786], [0.839, 9.157, 10.177], [5.62, 6.753, 7.317], [9.351, 6.058, 8.381], [2.533, 5.662, 10.4], [9.045, 4.996, 9.529], [4.083, 9.208, 5.84], [2.164, 4.398, 12.626], [1.823, 5.813, 11.863], [9.804, 0.37, 7.074], [9.663, 7.412, 9.188], [4.896, 7.964, 5.115], [0.142, 5.61, 7.476], [4.504, 1.344, 7.838], [4.863, 5.047, 9.52], [4.796, 4.178, 12.031], [0.369, 1.413, 7.778], [4.37, 0.25, 5.416], [5.403, 3.906, 10.554], [9.456, 5.36, 5.12], [2.154, 7.034, 12.84], [3.315, 7.041, 8.421], [1.87, 10.26, 10.812], [3.578, 3.73, 13.015], [8.207, 6.273, 7.267], [3.06, 4.377, 6.174], [7.349, 2.369, 6.863], [6.405, 7.501, 18.649], [9.873, 5.132, 23.828], [6.376, 7.939, 23.884], [8.115, 10.091, 19.733], [1.126, 9.09, 23.453], [9.875, 10.382, 23.83], [8.124, 3.84, 23.458], [4.045, 4.356, 14.402], [1.125, 7.621, 22.062], [1.123, 5.096, 21.87], [2.873, 5.133, 23.824], [1.168, 6.555, 18.237], [8.146, 3.507, 18.196], [2.875, 1.257, 22.354], [7.886, 8.764, 17.981], [8.127, 9.09, 23.457], [6.372, 2.69, 23.885], [6.374, 1.254, 22.359], [1.124, 3.841, 23.452], [8.122, 2.369, 22.071], [8.744, 1.264, 14.366], [2.875, 6.507, 22.354], [8.309, 4.924, 19.766], [4.633, 10.346, 21.872], [6.42, 8.828, 20.131], [2.876, 7.943, 23.88], [4.63, 5.097, 21.872], [4.625, 3.84, 23.455], [2.904, 6.336, 20.159], [3.002, 0.927, 20.28], [1.169, 10.145, 19.801], [8.125, 7.62, 22.068], [6.386, 6.103, 15.35], [8.136, 0.922, 18.177], [8.124, 5.093, 21.874], [3.007, 7.514, 18.047], [9.778, 7.548, 17.782], [4.481, 4.94, 19.816], [4.627, 7.621, 22.066], [9.872, 1.254, 22.357], [1.108, 1.048, 18.429], [9.912, 3.704, 20.066], [9.763, 0.96, 20.232], [6.39, 6.017, 20.192], [8.124, 10.344, 21.875], [6.392, 2.143, 17.784], [6.374, 5.131, 23.831], [9.791, 3.773, 15.114], [4.751, 6.159, 18.092], [10.046, 9.002, 19.405], [1.123, 10.346, 21.87], [9.884, 2.23, 18.534], [9.878, 7.942, 23.88], [4.662, 10.176, 19.747], [4.628, 9.09, 23.455], [1.122, 2.369, 22.063], [1.085, 5.041, 19.728], [3.239, 3.869, 16.939], [6.391, 0.884, 20.131], [9.804, 6.246, 20.147], [6.376, 6.504, 22.358], [4.625, 2.371, 22.065], [9.874, 6.505, 22.356], [6.375, 10.38, 23.833], [2.876, 10.383, 23.823], [5.348, 3.36, 19.067], [2.873, 2.693, 23.878], [0.804, 3.754, 18.043], [4.647, 5.035, 16.112], [9.907, 6.087, 16.362], [9.875, 2.692, 23.882], [4.909, 8.761, 18.055], [1.21, 4.863, 16.202], [0.885, 1.885, 14.18], [2.556, 8.944, 16.822], [6.805, 0.563, 13.54], [8.077, 4.88, 16.197], [6.112, 7.721, 13.805], [4.426, 10.129, 16.256], [2.361, 8.244, 14.701], [4.493, 8.492, 14.784], [8.543, 10.252, 16.175], [6.326, 0.842, 16.025], [2.799, 8.984, 19.554], [4.595, 0.951, 18.087], [10.13, 8.814, 16.393], [2.866, 2.37, 18.451], [7.438, 9.204, 14.446], [6.149, 3.639, 16.457], [2.751, 3.852, 19.971], [4.762, 2.49, 10.117], [7.991, 6.203, 18.133]]}, "structure_after_r2SCAN": {"cell_angstrom": [10.5, 10.5, 29.0], "elements": "Si Si Si O O O O O Si O O O O O O O O O Si O Si O O O Si O O O O O Si O Si O O Si Si O Si Si Si O O O Si O O O Si O O Si O Si Si O O O O O O O O Si O O O Si Si O Si Si Hf O O Hf Hf O Hf O O O O O O Hf O Hf O Hf Hf O O Hf Hf O O O O Hf O O Hf O O O O Hf Hf Hf O Hf O O O O O Hf O O O O O Hf O Hf Hf O Hf O O O Hf O Hf O O O O O Hf O O O Eu O O Eu Eu Eu Eu Eu O Eu O O O O Eu O O O O O", "tags": "10100011001001011011010010101011010110001111011001101101000110010101100012212221222112122222121212221112112111221111212111212122111122222121112111111111111111111111", "positions_angstrom": [[5.081, 9.494, 10.562], [5.356, 6.507, 5.734], [5.52, 1.551, 9.039], [4.18, 5.397, 5.574], [1.628, 4.806, 5.502], [1.114, 8.47, 7.668], [7.385, 1.537, 11.804], [6.985, 3.771, 10.612], [8.049, 5.33, 5.946], [6.78, 2.412, 8.399], [3.5, 1.775, 12.818], [6.089, 2.103, 5.882], [2.906, 4.525, 7.798], [3.201, -0.228, 14.638], [0.042, 10.028, 5.87], [9.26, 3.51, 11.678], [10.132, 0.977, 16.212], [6.75, 5.894, 5.141], [3.349, 5.51, 9.018], [5.699, 9.26, 12.039], [1.043, 8.726, 6.076], [5.364, 8.118, 9.702], [2.514, 9.02, 5.517], [9.442, 9.755, 8.202], [0.228, 1.931, 9.354], [4.476, 9.098, 7.421], [3.467, 9.841, 10.477], [7.927, 3.803, 6.455], [1.794, 10.228, 12.412], [8.487, 1.21, 6.652], [10.079, 4.398, 10.602], [0.605, 3.477, 9.714], [0.017, 8.71, 8.826], [0.233, 5.583, 11.455], [3.513, 2.834, 5.861], [2.481, 0.699, 13.546], [8.137, 2.597, 10.925], [0.571, 7.324, 5.416], [4.574, 1.642, 6.234], [4.758, 7.742, 8.254], [10.18, 1.522, 14.678], [1.343, 1.084, 10.189], [5.884, 0.16, 9.748], [3.092, 5.928, 15.961], [0.358, 5.767, 5.855], [9.126, 1.839, 9.79], [0.846, 9.097, 10.172], [5.62, 6.753, 7.317], [9.351, 6.058, 8.381], [2.492, 5.599, 10.356], [9.028, 4.974, 9.504], [4.083, 9.208, 5.84], [2.124, 4.021, 12.382], [1.813, 5.546, 11.824], [9.804, 0.37, 7.074], [9.656, 7.41, 9.189], [4.896, 7.964, 5.115], [0.142, 5.61, 7.476], [4.504, 1.344, 7.838], [4.853, 5.059, 9.553], [4.776, 4.128, 12.067], [0.369, 1.413, 7.778], [4.37, 0.25, 5.416], [5.385, 3.898, 10.563], [9.456, 5.36, 5.12], [2.176, 6.63, 12.907], [3.315, 7.041, 8.421], [1.899, 10.179, 10.778], [3.54, 3.412, 12.876], [8.207, 6.273, 7.267], [3.06, 4.377, 6.174], [7.349, 2.369, 6.863], [6.753, 6.787, 18.383], [10.186, 4.347, 23.483], [6.689, 7.154, 23.538], [8.444, 9.371, 19.423], [1.439, 8.305, 23.107], [10.188, 9.597, 23.484], [8.436, 3.055, 23.112], [3.708, 3.825, 14.41], [1.438, 6.835, 21.717], [1.436, 4.311, 21.525], [3.186, 4.348, 23.479], [1.437, 5.929, 18.044], [8.413, 2.813, 17.87], [3.188, 0.472, 22.009], [8.227, 8.04, 17.663], [8.44, 8.304, 23.112], [6.684, 1.905, 23.539], [6.687, 0.468, 22.014], [1.437, 3.055, 23.107], [8.435, 1.584, 21.725], [9.253, 0.397, 13.934], [3.188, 5.722, 22.009], [8.613, 4.198, 19.444], [4.946, 9.561, 21.526], [6.779, 8.094, 19.842], [3.188, 7.158, 23.534], [4.943, 4.312, 21.527], [4.938, 3.055, 23.109], [3.219, 5.583, 19.805], [3.315, 0.185, 19.934], [1.516, 9.414, 19.459], [8.438, 6.834, 21.723], [6.478, 5.544, 15.019], [8.413, 0.211, 17.898], [8.437, 4.308, 21.529], [3.318, 6.841, 17.862], [10.123, 6.8, 17.496], [4.748, 4.188, 19.469], [4.94, 6.836, 21.721], [10.185, 0.469, 22.012], [1.355, 0.338, 18.106], [10.204, 2.97, 19.735], [10.069, 0.216, 19.915], [6.708, 5.265, 19.864], [8.437, 9.559, 21.529], [6.721, 1.53, 17.477], [6.687, 4.345, 23.486], [9.771, 3.068, 14.71], [5.105, 5.523, 17.817], [10.382, 8.293, 19.057], [1.436, 9.561, 21.525], [10.17, 1.522, 18.236], [10.191, 7.157, 23.535], [4.996, 9.456, 19.432], [4.941, 8.305, 23.11], [1.435, 1.584, 21.718], [1.395, 4.284, 19.381], [3.564, 3.516, 17.011], [6.719, 0.133, 19.861], [10.103, 5.491, 19.83], [6.689, 5.719, 22.013], [4.938, 1.586, 21.719], [10.187, 5.72, 22.01], [6.688, 9.595, 23.488], [3.189, 9.598, 23.477], [5.666, 2.618, 18.814], [3.186, 1.908, 23.533], [1.065, 3.038, 17.69], [4.869, 4.548, 15.896], [10.258, 5.41, 16.027], [10.188, 1.907, 23.536], [5.26, 8.046, 17.798], [1.583, 4.131, 15.776], [1.291, 1.59, 14.242], [2.904, 8.464, 16.813], [7.039, 0.156, 13.378], [8.286, 4.288, 15.801], [6.098, 7.14, 13.432], [4.92, 9.372, 15.91], [2.19, 7.841, 14.784], [4.448, 7.776, 14.46], [8.845, 9.511, 15.901], [6.696, 0.444, 15.697], [3.151, 8.247, 19.399], [5.012, 0.235, 17.789], [10.567, 8.084, 16.054], [3.186, 1.615, 18.102], [7.3, 8.615, 14.405], [6.297, 3.11, 16.215], [3.032, 3.09, 19.71], [4.756, 2.485, 10.106], [8.345, 5.514, 17.835]]}, "run_times": ["melt and quench of 2 cells with the learned potential PET-MAD, 64 runs (164 atoms): 2,331 to 5,099 s each on 4 vCPUs (AMD EPYC, Intel Xeon).", "r²SCAN relaxation in VASP, 128 runs (164 atoms): 930 to 4,250 s each on 16 vCPUs (AMD EPYC, Intel Xeon).", "HSE06 single point in VASP, 4 runs (164 atoms): 1,273 to 1,551 s each on 16 vCPUs (AMD EPYC)."]}